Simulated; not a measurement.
{"formula": "Ba3ZrSn2O9", "space_group": "P-3m1", "property": "Mössbauer parameters", "of": {"nucleus": "119Sn"}, "method": {"name": "r²SCAN", "program": "dft", "known_error": "In our tests its isomer shifts missed 27 measured ones by 0.12 mm/s on average, and its splittings were typically a quarter off, and too large for tin(II)."}, "notes": ["The parameters are for atoms at rest. Velocities are for the γ ray of 23.87 keV. The splitting has the sign of eQVzz, for the excited level's tabulated quadrupole moment Q of −132 mb (Stone, IAEA, INDC(NDS)-0833, 2021).", "The isomer shift is against CaSnO₃ or SnO₂, from the density at the nucleus by a straight line that is fitted to the measured shifts of 27 sites. How well it ranks similar crystals hasn't been tested.", "Spin–orbit coupling is left out, which can move the gradients at and beside Sn. In our tests it moved some heavy elements' by next to nothing, and Bi's in Bi₂Se₃ by over half.", "The remaining notes are on the crystal's structure and ground state.", "The gap in r²SCAN is typically 20 to 30% too narrow, by our tests."], "structure": {"cell": {"a": 5.875, "c": 7.197}, "sites": [["Ba", "1a", 0, 0, 0], ["Ba", "2d", "1/3", "2/3", 0.3302], ["Zr", "1b", 0, 0, 0.5], ["Sn", "2d", "1/3", "2/3", 0.8339], ["O", "3e", 0.5, 0, 0], ["O", "6i", 0.1677, 0.8323, 0.6683]], "relaxed_in": "r²SCAN", "starting_structure": "a calculated one from the Alexandria database"}, "values": {"sites": {"Sn": {"isomer_shift_mm_per_s": 0.06, "quadrupole_splitting_mm_per_s": -0.02, "Vzz_1e21_V_per_m2": 0.23, "asymmetry": 0, "Vzz_axis": "along c"}}}, "ground_state": {"method": "r²SCAN", "program": "dft", "energy_above_hull_meV_per_atom": 0, "magnetic_order": "none"}, "notes_on_the_results": {"notes": ["By Löwdin's projections, Sn's valence shell holds 0.76 s and 1.51 p electrons, of which the p orbital along the axis of Vzz holds 0.50 electrons, and the two across it 0.50 each on average. These counts move charge from anions to cations, so they compare only between sites with like neighbours, and to about 0.03 electron. In our tests an imbalance of under 0.2 electron followed the gradient poorly. In a few test crystals an s electron was worth about +3.6 mm/s of shift, and a p electron −0.4."]}, "run_times": {"this_property": ["r²SCAN single point with electric field gradients (15 atoms, 243 k-points): 13 s on 4 vCPUs (AMD EPYC).", "r²SCAN single point (15 atoms, 243 k-points): 18 s on 4 vCPUs (AMD EPYC).", "Together these used 2.1 vCPU-minutes."]}}